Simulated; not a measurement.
{"film": "amorphous InGaZnO₄ of low density (5.53 g/cm³)", "defect": "one added H", "method": "Plane-wave PAW DFT in VASP 6.6.1, with the potentials In_d, Ga_d_GW, Zn, O and H, at 450 eV, in a periodic amorphous cell of about 72 metal atoms, made self-consistent at the one k-point (¼, ¼, ¼). Each run begins with a rough one in PBEsol, which in a charged cell gives a BRMIX warning, as it starts from neutral atoms. Every run is a single point at a structure that r²SCAN relaxed in our DFT code, in a cell that a learned potential had quenched. A defect's structure is a minimum from a search about one site. It needn't be the lowest there, nor its charge the stable one. The cell has one defect for about 100 O, and a uniform background cancels any charge. Its O are matched to the perfect film's by the least movement, which also names any vacant site, and a distance from the defect is from the nearest of that site and its H. r²SCAN and LAK are meta-GGAs, and HSE06 is a screened hybrid. A shift is a core electron's binding energy, as XPS sees it, less its element's mean in the perfect cell. An initial-state shift has no hole, and is that of the depth of r²SCAN's 1s level, for the metals too. A shift with the hole comes from the cost in total energy of taking an electron from one atom's O 1s, In 3d, Ga 2p or Zn 2p shell and out of the cell, while the valence electrons relax, without spin, and the atoms and the other core electrons are held. That cost less the 1s level's depth is set against its mean over eight O, or two atoms of that metal, drawn at random from the perfect cell, and the difference is added to the initial-state shift. A defect's cell is aligned with the perfect one on the levels of the half of the atoms that lie furthest from the defect. The atoms described are any hydroxyl's O, the nearest metal to any H on metal and, where electrons are trapped, the nearby metal or pair of metals whose spheres gain most s electrons in r²SCAN. Beside an H, those must also match the metals that hold the electrons in our DFT code. If that leaves no O or no metal, the most changed one is added, which is that within 4 Å whose 1s level the defect moves most, up or down. In, Ga and Zn count as bonded to O within 2.65, 2.35 and 2.5 Å, and to H within 2.45, 2.2 and 2.25, and H to O within 1.3.", "film's_making": "The film is modelled by 8 cubic, periodic and stoichiometric cells of 168 atoms, with no surface and no hydrogen of their own. A learned potential cooled each from a melt, at 10 K/ps from 1,900 to 700 K, in a swollen box that it then released, which left it less dense, with wider voids. r²SCAN relaxed the cells to zero pressure, though a cube keeps a shear stress of about 1 GPa, and aged them: it put a vacancy (neutral, and +2) or a proton at each O, or a hydride beside each metal atom, relaxed, undid that and relaxed again, and kept any form that was over 0.04 eV lower with no O–O or metal–metal bond. A wider search can still find lower ones. A sputtered or ALD film isn't made so, and its structure may differ.", "known_errors": "An initial-state shift can have the wrong sign beside a defect: in our first 450 or so defects, r²SCAN's hole added 0.4 to 1.0 eV at a hydroxyl, and took 0.3 to 1.0 eV from a metal with trapped electrons, 0.2 ± 0.1 from a hydride's metal and 0.1 ± 0.2 from an O beside a vacancy. Beside a charged defect that was alone, with no free carriers, the shifts would be roughly 0.2 eV higher for each positive charge and lower for each negative one, which can be 100% of them, and that isn't added. The few drawn atoms leave the zero of the shifts with a hole unsure by about 0.04 eV, or 8% of a shift of 0.5 eV. In five defects' cells, a cutoff of 600 eV or four k-points moved r²SCAN's shifts by at most 0.01 eV, or 2% of their mean size. Between gases, such shifts were within about 5% of those of PySCF with all electrons, though each metal had only two or three gases. No larger cell was tried, and no second code has repeated a film.", "lab_check": "Against hydroxyls' measured O 1s shifts in eight crystalline hydroxides and oxyhydroxides, r²SCAN's were 14% (0.16 eV) off on average, mostly too small, which passes our bar of 25%. LAK's and HSE06's were 12% off. In amorphous InGaZnO₄, ZnGa₂O₄ and ZnAl₂O₄, seven separations of O 1s from a metal's line, less the same in that metal's own oxide, were 92% (0.23 eV) off in r²SCAN, which misses that bar, though the sources themselves scatter by 0.1 to 0.3 eV. The shifts of metal–metal bonds in GaSe and InSe had the right sign and were 33% too small, but are too few for a test. No shift at a vacancy or a hydride was checked.", "series": "XPS shifts: added H atoms in amorphous InGaZnO₄ of low density (5.53 g/cm³)", "cell": {"name": "cell 5, site 99", "atoms_with_no_defect": "In24 Ga24 Zn24 O96", "side_Å": 13.09, "film's_density_g/cm³": 5.53}, "charge": "−1", "hydrogen_is": "a hydroxyl", "atoms_within_4_Å_of_the_defect_or_described_below,_by_their_numbers_in_this_cell,_xyz_in_Å": "H 168: 0.00 0.00 0.00; O 93: 0.88 0.29 -0.29; O 113: -1.58 0.58 -1.33; In 8: -0.24 2.25 -1.07; Ga 27: 1.55 -0.65 -1.86; Ga 29: -1.44 -1.14 -1.83; O 95: -2.09 -0.32 1.53; O 149: -0.74 2.24 1.13; Zn 51: 2.19 -0.06 1.43; O 148: -1.76 -2.34 -0.41; O 99: 0.19 -1.74 -2.49; In 17: -0.98 0.73 2.89; O 77: 1.09 1.01 2.77; Ga 44: -1.91 -2.16 1.45; In 3: -3.33 0.53 0.03; O 74: 2.97 -1.30 -0.98; O 154: -0.45 -2.31 2.52; Zn 53: 1.07 2.92 1.80; O 75: 1.38 3.38 -0.39; O 147: 2.51 -1.81 2.12; O 104: 3.62 0.98 0.54; O 135: 1.82 0.38 -3.31; In 13: -4.27 1.95 -2.29", "about_this_form": ["Its H is bonded as at charge +1, and metals nearby trap the two further electrons. Except in Ga-rich films with no In, such forms nearly always lie over their site's form at +1 in HSE06, even with the Fermi level at the conduction edge.", "The film doesn't go back once this defect is undone, so its changes include a lasting rearrangement."], "atoms": [{"line": "O 1s of atom 93", "is": "a hydroxyl's O", "neighbours_(and_how_many_O_each_metal_has)": "Ga at 1.95 Å (4 O), Zn at 2.19 Å (4 O), In at 2.39 Å (6 O); H at 0.972 Å", "from_the_defect_Å": 0.97, "in_the_perfect_film": "Ga at 1.87 Å (4 O), Ga at 1.88 Å (4 O), In at 2.07 Å (5 O)", "moved_from_there_Å": 1.83, "initial-state_shift_in_r²SCAN_eV": 1.27, "of_which_the_change_from_the_perfect_film_eV": 0.93, "shift_with_the_hole_eV": {"r²SCAN": 1.8, "LAK": 1.94, "HSE06": 1.83}}, {"line": "In 3d of atom 13", "is": "a metal with a share of the trapped electrons", "neighbours": "O at 2.12, 2.20 and 2.20 Å; nearest metal In at 2.88 Å", "from_the_defect_Å": 5.23, "in_the_perfect_film": "O at 2.10, 2.12, 2.16, 2.19 and 2.28 Å; nearest metal Zn at 3.12 Å", "moved_from_there_Å": 0.43, "s_electrons_gained_in_r²SCAN": 0.21, "initial-state_shift_in_r²SCAN_eV": 0.27, "of_which_the_change_from_the_perfect_film_eV": -0.14, "shift_with_the_hole_eV": {"r²SCAN": -0.37, "LAK": -0.36, "HSE06": -0.41}}, {"line": "In 3d of atom 3", "is": "a metal with a share of the trapped electrons", "neighbours": "O at 2.08, 2.12, 2.13 and 2.22 Å; nearest metal In at 2.88 Å", "from_the_defect_Å": 3.37, "in_the_perfect_film": "O at 2.01, 2.01, 2.03, 2.23 and 2.27 Å; nearest metal In at 3.08 Å", "moved_from_there_Å": 1.39, "s_electrons_gained_in_r²SCAN": 0.05, "initial-state_shift_in_r²SCAN_eV": 0.16, "of_which_the_change_from_the_perfect_film_eV": 0.33, "shift_with_the_hole_eV": {"r²SCAN": -0.33, "LAK": -0.35, "HSE06": -0.36}}], "other_atoms_within_4_Å": {"columns": "the atom (and its neighbours), its distance from the defect in Å, its initial-state shift in r²SCAN, and the change in that from the perfect film, in eV", "rows": ["O 113 (In2Ga) 2.15 0.12 0.20", "In 8 (6 O, was 5 O) 2.50 0.09 0.00", "Ga 27 (4 O) 2.50 0.22 0.52", "Ga 29 (4 O) 2.60 0.21 0.35", "O 95 (In2Ga) 2.61 -0.24 -0.34", "O 149 (In2GaZn, was InGaZn) 2.62 -0.20 -0.07", "Zn 51 (4 O) 2.62 -0.12 -0.10", "O 148 (InGa2) 2.96 0.13 0.38", "O 99 (InGa2, was In2Ga) 3.05 0.62 1.05", "In 17 (5 O, was 4 O) 3.14 0.16 -0.20", "O 77 (InZn3) 3.15 0.06 -0.36", "Ga 44 (4 O) 3.23 -0.18 0.08", "O 74 (GaZn2) 3.39 -0.20 -0.08", "O 154 (InGaZn) 3.45 -0.38 0.01", "Zn 53 (5 O) 3.59 -0.26 0.03", "O 75 (InZn3) 3.67 0.09 -0.15", "O 147 (In2Zn) 3.75 -0.47 0.01", "O 104 (GaZn3) 3.79 -0.08 -0.03", "O 135 (GaZn2) 3.80 -0.01 0.11"]}, "initial-state_shifts_in_r²SCAN_of_the_cell's_95_O_other_than_a_hydroxyl's": {"mean_change_from_the_perfect_film_of_the_12_within_4_Å_eV": 0.06, "greatest_eV": {"here": 1.05, "at_the_same_sites_in_the_perfect_film": 0.98}, "number_over_+0.8_eV": {"here": 3, "at_the_same_sites_in_the_perfect_film": 4}}, "rough_addition_to_the_shifts_beside_the_defect_if_it_were_alone,_with_no_background_or_free_carriers,_as_a_point_charge_in_the_film's_calculated_static_permittivity_eV": -0.24, "mean_seconds_for_one_hole_on_16_vCPUs,_with_the_last_two_starting_from_r²SCAN's_orbitals": {"the start in PBEsol": 291, "r²SCAN": 458, "LAK": 635, "HSE06": 3054}, "run_times": ["r²SCAN ground state, with core levels and field gradients, in VASP, 2 runs (168 to 169 atoms): 653 to 709 s each on 16 vCPUs (AMD EPYC, Intel Xeon).", "single points with a core hole in r²SCAN, then LAK, then HSE06, in VASP, 3 runs (169 atoms): 3,766 to 5,578 s each on 16 vCPUs (AMD EPYC, Intel Xeon).", "LAK ground state, with core levels and field gradients, in VASP (169 atoms): 793 s on 16 vCPUs (AMD EPYC).", "HSE06 ground state, with core levels and field gradients, in VASP (169 atoms): 3,026 s on 16 vCPUs (Intel Xeon)."]}